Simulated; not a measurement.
{"formula": "Sc6WO12", "space_group": "R-3", "property": "band gap", "method": {"name": "HSE06, without phonons or spin–orbit coupling, but for the values that name the coupling", "program": "dft", "known_error": "In our tests on 35 oxides of early transition metals to which it gave over 4 eV, HSE06's gap was always wider than the measured one, mostly an edge of absorption, by 1.0 eV on average."}, "notes": ["HSE06's band edges were sought on its k-mesh, at points where the ground state's bands lie at or near their edges, and where its own levels pointed to a narrower gap. So a place that symmetry doesn't fix is usually taken from those bands, and is only rough.", "The change that spin–orbit coupling makes to the gap is from HSE06 made self-consistent with it.", "Coordinates of k are in the reciprocal axes of the conventional cell."], "values": {"band_gap_eV": 4.68, "gap_type": "indirect", "valence_top_at": "Γ", "conduction_bottom_at": "near k = (0, 0, 1)", "least_direct_gap_eV": 4.84, "least_direct_gap_at": "Γ", "band_gap_with_spin_orbit_eV": 4.61, "least_direct_gap_with_spin_orbit_eV": 4.68}, "structure": {"cell": {"a": 9.242, "c": 8.728}, "sites": [["Sc", "18f", 0.0331, 0.2498, 0.639], ["W", "3a", 0, 0, 0], ["O", "18f", 0.0243, 0.1847, 0.8796], ["O", "18f", 0.0242, 0.2169, 0.3945]], "relaxed_in": "r²SCAN", "starting_structure": "a calculated one from the Materials Cloud three-dimensional crystals database, as copied in the data set Massive Atomic Diversity"}, "ground_state": {"method": "r²SCAN", "program": "dft", "energy_above_hull_meV_per_atom": 0, "band_gap_eV": 3.63, "band_gap_with_spin_orbit_eV": 3.56, "magnetic_order": "none"}, "run_times": {"this_property": ["HSE06 single point with band energies (19 atoms, 3×3×3 k-mesh, bands at 6 k-points): 1.7 min on 16 vCPUs (Intel Xeon).", "HSE06 single point (19 atoms, 3×3×3 k-mesh): 18 s on 16 vCPUs (Intel Xeon).", "HSE06+SOC single point (19 atoms, 3×3×3 k-mesh): 3.2 min on 16 vCPUs (Intel Xeon).", "Together these used 83 vCPU-minutes."]}}